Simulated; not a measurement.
{"formula": "HgIn2S4", "space_group": "Fd-3m", "property": "quasiparticle band gap", "method": {"name": "G₀W₀ from r²SCAN, without phonons or spin–orbit coupling, but for the values that name the coupling", "program": "dft", "known_error": "In our tests on 16 semiconductors with heavy atoms, none an oxide, G₀W₀ from r²SCAN missed the measured band gap by 0.2 eV on average without spin–orbit coupling, and by 0.13 with it."}, "notes": ["For the gap with spin–orbit coupling, each band edge is moved as the coupling moves it in r²SCAN.", "The DFT code gives the quasiparticle levels, and our own scripts extrapolate them in plane waves and k-points and interpolate them onto a denser mesh of k-points.", "Coordinates of k are in the reciprocal axes of the conventional cell."], "caution": "The crystal's structure or ground state is in some doubt; see the notes after the results.", "structure": {"origin_choice": 2, "cell": {"a": 10.943}, "sites": [["Hg", "8a", 0.125, 0.125, 0.125], ["In", "16d", 0.5, 0.5, 0.5], ["S", "32e", 0.2601, 0.2601, 0.2601]], "relaxed_in": "r²SCAN", "starting_structure": "a measured one from the Crystallography Open Database"}, "values": {"band_gap_eV": 1.49, "gap_type": "indirect", "valence_top_at": "near k = (0.56, 0.56, 0)", "conduction_bottom_at": "Γ", "least_direct_gap_eV": 1.74, "least_direct_gap_at": "Γ", "numerical_error_eV": 0.06, "quasiparticle_weight_at_valence_top": 0.75, "quasiparticle_weight_at_conduction_bottom": 0.79, "gap_between_the_same_states_in_r²SCAN_eV": 0.93, "gap_between_the_same_states_with_bare_exchange_eV": 6.8, "band_gap_with_spin_orbit_eV": 1.49, "least_direct_gap_with_spin_orbit_eV": 1.71}, "measured": ["Measured: band gap 2.0 eV (spinel, 300 K, direct, optical).", "Measured: band gap 2.0 eV (spinel).", "Measured: smallest direct gap 1.75 eV (optical reflection)."], "ground_state": {"method": "r²SCAN", "program": "dft", "energy_above_hull_meV_per_atom": 0, "band_gap_eV": 0.93, "band_gap_with_spin_orbit_eV": 0.93, "magnetic_order": "none"}, "notes_on_the_results": {"notes": ["On 64 k-points, with the screening and the empty bands cut off at 100 eV, G₀W₀'s gap is an unconverged 1.43 eV. Extrapolating the mesh, from 27 and 64 points, changes that by +0.03 eV. Extrapolating the basis, by runs with harder PAW files and cutoffs of up to 260 eV on a coarser mesh, and by a remainder that is fitted to higher cutoffs in small cells, changes it by +0.03 eV. An edge lies between the mesh's points, where the correction is interpolated. The numerical error is about ±0.06 eV, mostly from the basis.", "Spin–orbit coupling changes r²SCAN's gap by under 0.02 eV.", "The remaining notes are on the crystal's structure and ground state.", "Learned potentials relaxed some other structures of this formula and put them higher, and DFT didn't calculate them, so one may still be lower."]}, "run_times": {"this_property": ["G₀W₀@r²SCAN quasiparticle energies with their ground state, 5 runs (14 atoms): from 14 s (1 k-point, 814 bands, 100 eV screening cutoff) to 46 s (3×3×3 k-mesh, 814 bands, 100 eV screening cutoff) on 4 vCPUs (Intel Xeon), summing to 2.6 min.", "G₀W₀@r²SCAN quasiparticle energies with their ground state, 2 runs (14 atoms): 27 s (1 k-point, 3,205 bands, 260 eV screening cutoff) and 31 s (4×4×4 k-mesh, 814 bands, 100 eV screening cutoff) on 16 vCPUs (Intel Xeon).", "r²SCAN single point with band energies, 3 runs (14 atoms, 4×4×4 k-mesh): from 12 s (bands at 4 k-points) to 12 s (bands at 2 k-points) on 4 vCPUs (Intel Xeon), summing to 36 s.", "r²SCAN+SOC single point with band energies (14 atoms, 4×4×4 k-mesh, with a search for the band edges over many further k-points): 11 s on 16 vCPUs (AMD EPYC).", "Together these used 31 vCPU-minutes."]}}